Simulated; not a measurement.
{"formula": "Ca", "space_group": "Fm-3m", "property": "relaxed structure and ground state", "method": {"name": "optB88-vdW", "program": "VASP 6.6.1", "in_general": "The crystal is relaxed with density functional theory in VASP, a plane-wave PAW code, using optB88-vdW, a nonlocal van der Waals functional, with spin. DFT starts from a learned potential's guess (PET-MAD or PET-OMat) where that lies near the starting structure, and from the starting structure too where the guess goes far. A few collinear magnetic orders are tried wherever a moment survives, and the relaxation keeps the starting symmetry unless such an order lowers it. All this is at 0 K, for perfectly ordered crystals, without zero-point energy, spin–orbit coupling or a Hubbard U. VASP gives the energies, forces and stresses, and our own optimiser moves the atoms and the cell, with the stress corrected for the finite cutoff."}, "values": {"volume_Å3_per_atom": 40.27, "density_g_per_cm3": 1.65, "formation_energy_eV_per_atom": 0.0, "band_gap_eV": 0.0, "magnetic_order": "none"}, "structure": {"cell": {"a": 5.441}, "sites": [["Ca", "4a", 0, 0, 0]], "relaxed_in": "optB88-vdW", "starting_structure": "a measured one from the Crystallography Open Database", "before_relaxation": {"space_group": "Fm-3m", "cell": {"a": 5.588}, "sites": [["Ca", "4a", 0, 0, 0]]}}, "measured": ["Measured at 299 K: a = 5.588 Å (Bernstein and Smith, Acta Crystallographica, 1959; COD 9011033). The relaxed volume is 7.7% smaller."], "notes_on_the_results": {"notes": ["Relaxed Ca: space group Fm-3m, 1 atom in the primitive cell, 40.27 Å³ per atom, 1.65 g/cm³", "Neighbours: Ca has 12 Ca at 3.85 Å [cuboctahedron].", "Formation energy: 0.000 eV per atom, from fcc Ca (space group Fm-3m).", "Magnetism: no moments survive from a start with parallel spins.", "Band gap (optB88-vdW): none, so it is a metal. The density of states at the Fermi level, averaged over about 0.1 eV, is 1.45 per eV per atom."]}, "run_times": {"this_calculation": ["VASP, optB88-vdW single point (1 atom, 5×5×5 k-mesh, spin-polarised, light settings): 23 s on 16 vCPUs (AMD EPYC).", "The learned potential PET-OMat, finite-difference Hessian to precondition DFT's relaxation, 3 runs (1 atom): 8 to 9 s each on 4 vCPUs (AMD EPYC), summing to 26 s.", "VASP, optB88-vdW relaxation, 3 runs (1 atom): from 38 s (11×11×11 k-mesh, 3 steps) to 44 s (14×14×14 k-mesh, 3 steps) on 16 vCPUs, summing to 2.1 min.", "VASP, optB88-vdW single point with band energies (1 atom, 10×10×10 k-mesh, bands at 108 k-points): 22 s on 16 vCPUs (Intel Xeon).", "Together these used 47 vCPU-minutes."]}}